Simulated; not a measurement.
{"formula": "AgVP2Se6", "space_group": "P1", "property": "infrared spectrum", "method": {"name": "r²SCAN+rVV10, from the harmonic vibrations at Γ and the Born charges, with those charges from Berry phases, and with the electronic permittivity in HSE06", "program": "dft", "known_error": "In our tests of r²SCAN on 200 measured infrared and Raman lines of 41 crystals, half of the frequencies were within 1.6% and nine in ten within 7%, soft ones worst, but no intensity was compared with a measurement; none of those tests was on a magnet."}, "notes": ["In our tests HSE06's electronic permittivity was 5% below the measured one in MnO, and 7 to 25% below PBEsol+U's in four oxides.", "By symmetry, the optical modes are 27A, seen in both Raman and infrared spectra.", "The remaining notes are on the crystal's structure and ground state.", "Without a U, the gap in r²SCAN+rVV10 of a compound with moments on an open d shell can be several times too narrow.", "r²SCAN+rVV10 can choose the wrong magnetic order, or give one to a crystal that really has none."], "caution": "Some of these results are doubtful; see the notes after them.", "structure": {"cell": {"a": 6.313, "b": 6.318, "c": 7.022, "alpha": 81.91, "beta": 73.29, "gamma": 60.95}, "sites": [["Ag", "1a", 0, 0, 0], ["V", "1a", 0.6994, 0.7005, 0.9998], ["P", "1a", 0.3044, 0.3454, 0.1645], ["P", "1a", 0.3992, 0.3553, 0.8364], ["Se", "1a", 0.08, 0.3854, 0.7493], ["Se", "1a", 0.3068, 0.9992, 0.2553], ["Se", "1a", 0.4654, 0.6709, 0.7554], ["Se", "1a", 0.5928, 0.3883, 0.2455], ["Se", "1a", 0.7404, 0.0046, 0.7371], ["Se", "1a", 0.9214, 0.657, 0.2596]], "relaxed_in": "r²SCAN+rVV10", "starting_structure": "a measured one from the Crystallography Open Database"}, "values": {"infrared_active_lines": 27, "strongest_line_cm-1": 440, "its_intensity_km_per_mol": 389, "total_intensity_km_per_mol": 1512, "highest_polar_longitudinal_frequency_cm-1": 498, "lines": [{"frequency_cm-1": 42, "symmetry": "A", "relative_intensity": 1, "raman_active": true, "kinetic_energy": "Ag 66%, Se 28%"}, {"frequency_cm-1": 48, "symmetry": "A", "relative_intensity": 3, "raman_active": true, "kinetic_energy": "Ag 76%, Se 19%"}, {"frequency_cm-1": 56, "symmetry": "A", "relative_intensity": 4, "raman_active": true, "kinetic_energy": "Ag 75%, Se 20%"}, {"frequency_cm-1": 76, "symmetry": "A", "relative_intensity": 0, "raman_active": true, "kinetic_energy": "Se 94%", "motion": "turns P₂Se₆ groups"}, {"frequency_cm-1": 81, "symmetry": "A", "relative_intensity": 0, "raman_active": true, "kinetic_energy": "Se 96%", "motion": "bends P₂Se₆ groups"}, {"frequency_cm-1": 100, "symmetry": "A", "relative_intensity": 0, "raman_active": true, "kinetic_energy": "Se 76%, Ag 17%", "motion": "turns P₂Se₆ groups"}, {"frequency_cm-1": 112, "symmetry": "A", "relative_intensity": 2, "raman_active": true, "kinetic_energy": "Se 97%", "motion": "bends P₂Se₆ groups"}, {"frequency_cm-1": 120, "symmetry": "A", "relative_intensity": 7, "raman_active": true, "kinetic_energy": "Se 93%", "motion": "bends P₂Se₆ groups"}, {"frequency_cm-1": 125, "symmetry": "A", "relative_intensity": 16, "raman_active": true, "kinetic_energy": "Se 92%", "motion": "bends P₂Se₆ groups"}, {"frequency_cm-1": 129, "symmetry": "A", "relative_intensity": 1, "raman_active": true, "kinetic_energy": "Se 90%", "motion": "bends P₂Se₆ groups"}, {"frequency_cm-1": 133, "symmetry": "A", "relative_intensity": 0, "raman_active": true, "kinetic_energy": "Se 92%", "motion": "bends P₂Se₆ groups"}, {"frequency_cm-1": 140, "symmetry": "A", "relative_intensity": 2, "raman_active": true, "kinetic_energy": "Se 64%, P 24%", "motion": "bends P₂Se₆ groups"}, {"frequency_cm-1": 145, "symmetry": "A", "relative_intensity": 5, "raman_active": true, "kinetic_energy": "Se 86%", "motion": "bends P₂Se₆ groups"}, {"frequency_cm-1": 148, "symmetry": "A", "relative_intensity": 1, "raman_active": true, "kinetic_energy": "Se 86%", "motion": "bends P₂Se₆ groups"}, {"frequency_cm-1": 162, "symmetry": "A", "relative_intensity": 0, "raman_active": true, "kinetic_energy": "Se 97%", "motion": "bends P₂Se₆ groups"}, {"frequency_cm-1": 163, "symmetry": "A", "relative_intensity": 0, "raman_active": true, "kinetic_energy": "Se 94%", "motion": "bends P₂Se₆ groups"}, {"frequency_cm-1": 164, "symmetry": "A", "relative_intensity": 1, "raman_active": true, "kinetic_energy": "Se 93%", "motion": "bends P₂Se₆ groups"}, {"frequency_cm-1": 208, "symmetry": "A", "relative_intensity": 3, "raman_active": true, "kinetic_energy": "Se 95%"}, {"frequency_cm-1": 231, "symmetry": "A", "relative_intensity": 31, "raman_active": true, "kinetic_energy": "V 75%, Se 25%", "motion": "stretches V–Se"}, {"frequency_cm-1": 235, "symmetry": "A", "relative_intensity": 50, "raman_active": true, "kinetic_energy": "V 80%, Se 20%", "motion": "stretches V–Se"}, {"frequency_cm-1": 255, "symmetry": "A", "relative_intensity": 8, "raman_active": true, "kinetic_energy": "V 49%, Se 39%", "motion": "stretches V–Se"}, {"frequency_cm-1": 315, "symmetry": "A", "relative_intensity": 9, "raman_active": true, "kinetic_energy": "P 45%, Se 30%, V 25%", "motion": "stretches V–Se"}, {"frequency_cm-1": 419, "symmetry": "A", "relative_intensity": 95, "raman_active": true, "kinetic_energy": "P 81%, Se 19%", "motion": "stretches P–Se antisymmetrically"}, {"frequency_cm-1": 424, "symmetry": "A", "relative_intensity": 27, "raman_active": true, "kinetic_energy": "P 85%", "motion": "stretches P–Se antisymmetrically"}, {"frequency_cm-1": 440, "symmetry": "A", "relative_intensity": 100, "raman_active": true, "kinetic_energy": "P 81%, Se 19%", "motion": "stretches P–Se antisymmetrically"}, {"frequency_cm-1": 446, "symmetry": "A", "relative_intensity": 17, "raman_active": true, "kinetic_energy": "P 84%, Se 15%", "motion": "stretches P–Se antisymmetrically"}, {"frequency_cm-1": 498, "symmetry": "A", "relative_intensity": 2, "raman_active": true, "kinetic_energy": "P 97%"}]}, "ground_state": {"method": "r²SCAN+rVV10", "program": "dft", "energy_above_hull_meV_per_atom": 0, "magnetic_order": "ferromagnetic", "kind_of_order_is_decided_in_this_method": false}, "notes_on_the_results": {"notes": ["The second strongest line, at 419 cm⁻¹, is 95% as strong as the strongest, so a small error could make them change places.", "The Born charges, as means over directions and each element's atoms, are 1.28 for Ag, 1.69 for V, 1.83 for P and −1.10 for Se.", "The lines are at their harmonic, transverse frequencies. Stability away from Γ wasn't calculated. Intensities are areas, averaged over directions and for a mole of the formula as it's written. A relative one has the largest as 100. Only the main shares of the kinetic energy are given. A line with no motion named may still stretch bonds.", "The remaining notes are on the crystal's structure and ground state.", "The crystal's relaxation began in space group C2 with 10 atoms in the primitive cell, and didn't keep that symmetry.", "The magnetic order is undecided, since an order that lay near or below parallel spins in rougher runs has no final run on this structure."]}, "run_times": {"this_property": ["r²SCAN+rVV10 finite-difference Γ-point phonons with their ground state (10 atoms, 180 k-points, spin-polarised): 44 min on 16 vCPUs (AMD EPYC).", "r²SCAN+rVV10 single point with Berry-phase polarisation, 61 runs (10 atoms, 6×6×6 k-mesh, spin-polarised): 1.9 to 3.2 min each on 16 vCPUs, summing to 2.6 h.", "HSE06 single point (10 atoms, 48 k-points, spin-polarised): 2.5 min on 16 vCPUs (Intel Xeon).", "HSE06 DFPT permittivity and Born charges with their ground state (10 atoms, 48 k-points, 6×6×6 k-mesh for the field's response in a reduced basis, 2×2×2 k-mesh for the exact exchange in that response, spin-polarised): 69 min on 32 vCPUs (AMD EPYC).", "Together these used 91 vCPU-hours."]}}